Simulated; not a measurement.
{"formula": "KCd(NO2)3", "space_group": "R3", "property": "effective masses", "method": {"name": "r²SCAN without spin–orbit coupling or phonons, as the bare bands' conductivity masses, averaged over each edge's carriers at 300 K", "program": "The DFT code and BoltzTraP2 26.3.1"}, "notes": ["A carrier's mass is the harmonic mean over directions.", "The distance to the next band is the least at one k-point, among the states within 0.1 eV of the edge.", "Coordinates of k are in the reciprocal axes of the conventional cell.", "The remaining notes are on the crystal's structure and ground state.", "The gap in r²SCAN is typically 20 to 30% too narrow, by our tests."], "caution": "Some of these results are doubtful; see the notes after them.", "values": {"electron_mass_mₑ": 31, "electron_masses_by_direction_mₑ": {"in the ab plane": 35, "along c": 25}, "electron_density_of_states_mass_mₑ": 30, "effective_density_of_conduction_states_at_300_K_per_cm3": 4.2e+21, "conduction_bottom_at": "zone-boundary point k = (0.5, 0, 0.5)", "distance_to_the_next_conduction_band_eV": 0.01, "hole_mass_mₑ": 1.8, "hole_masses_by_direction_mₑ": {"in the ab plane": 1.8, "along c": 1.9}, "hole_density_of_states_mass_mₑ": 8.3, "effective_density_of_valence_states_at_300_K_per_cm3": 6e+20, "valence_top_at": "Γ", "distance_to_the_next_valence_band_eV": 0.0}, "structure": {"cell": {"a": 7.589, "c": 9.032}, "sites": [["K", "3a", 0, 0, 0], ["Cd", "3a", 0, 0, 0.4726], ["N", "9b", 0.1676, 0.3882, 0.317], ["O", "9b", -0.0004, 0.2331, 0.289], ["O", "9b", 0.1146, 0.7385, 0.4253]], "relaxed_in": "r²SCAN", "starting_structure": "a measured one from the Crystallography Open Database"}, "ground_state": {"method": "r²SCAN", "program": "dft", "energy_above_hull_meV_per_atom": 112, "magnetic_order": "none"}, "notes_on_the_results": {"notes": ["The valence band comes within 0.02 eV of its top at the zone-boundary point k = (0.5, 0, 0.5) too.", "Two bands meet at the valence top.", "The remaining notes are on the crystal's structure and ground state.", "Learned potentials relaxed some other structures of this formula and put them higher, and DFT didn't calculate them, so one may still be lower."], "on_the_method": {"known_error": "We have no test on bands as narrow as its electrons', whose masses depend strongly on the functional, and whose real carriers often hop as small polarons, while in our tests the holes' masses of nine semiconductors were 13% off HSE06's."}}, "run_times": {"this_property": ["r²SCAN single point with band energies, 2 runs (11 atoms, 54 k-points): 11 s (bands at 2 k-points) and 22 s (bands at 78 k-points) on 4 vCPUs (AMD EPYC).", "r²SCAN single point with band energies, 4 runs (11 atoms, 54 k-points): from 14 s (bands at 263 k-points) to 18 s (bands at 320 k-points) on 16 vCPUs (AMD EPYC), summing to 64 s.", "BoltzTraP2, band interpolation and Boltzmann transport (11 atoms, 5 bands, 598 irreducible k-points): 8 s on 4 vCPUs (Intel Xeon).", "Together these used 20 vCPU-minutes."]}}